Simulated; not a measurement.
{"material": "P2₁/c La₂SiO₅(100) on Fm-3m Ni(110)", "what": "A dielectric film's permittivity, and the inverse capacitance of its ideal interface, calculated in r²SCAN+rVV10", "check_against_measurements": "The interface capacitance from this method failed its check against measurements, so it is only an ideal, abrupt interface's and shouldn't be taken for a real device's. On six measured capacitors it did worse than guessing, being about 60 m²/F too low for two of amorphous Al₂O₃, for which sapphire stood in, and from 7 too low to 9 too high for the others. The permittivities were far better than guessing, but also missed the bars that were set beforehand: the static one through a few crystals with soft modes, and the electronic one narrowly.", "cell": {"method": "Both lattices are from r²SCAN+rVV10 in VASP, and the electrode is strained to fit the film. This is the pair's smallest fit, whose faces needn't be those that would grow. The learned potential PET-MAD, with D3's dispersion, relaxed 32 placings and chose the endings and how the two lie. The potential has no spin, so it held the electrode rigid, with stand-ins for any Fe or Co. r²SCAN+rVV10 in our DFT code then relaxed the stack to 0.01 eV/Å, within any symmetry that it nearly had, and with the electrode's last 3 Å held where that potential left it. In DFT the electrode started as a ferromagnet. It wasn't searched for unstable modes, and nothing tests whether the two would react.", "film": {"bulk_lattice_lengths_A": [9.279, 7.502, 7.012], "atoms": 96, "thickness_between_outer_atoms_A": 24.5, "plane_at_the_interface_before_relaxing": "4 O and 2 La"}, "electrode": {"bulk_lattice_lengths_A": [3.469, 3.469, 3.469], "atoms": 48, "thickness_between_outer_atoms_A": 8.6, "plane_at_the_interface_before_relaxing": "6 Ni", "strain_in_the_plane": "+1.9% and +1.1%"}, "shortest_distance_across": "2.00 Å, from the electrode's Ni to the film's O"}, "definitions": "The permittivity is along the film's normal. For a film of thickness t, 1/C per area is t/(ε ε₀) plus this one interface's inverse capacitance, and a capacitor's other interface adds its own. t counts from where the film would begin if all its atoms had the density of its middle, and each Å by which that plane is moved into the film adds 11.29/ε m²/F. A negative value only means that the film acts thinner than t. The added oxide thickness is the same quantity in Å of SiO₂. The electrode's imperfect screening is included. A small part of that, the Fermi level's rise within its bands, was worked out from its levels outside the program. Here t counts from 0.95 Å above the electrode's highest atom. Our DFT code's own output counts t from the input's dielectric_boundary, midway between the two sides, and lacks that small part, so it prints another value.", "with_relaxed_ions": {"method": "r²SCAN+rVV10, on 4×4 k-points with 0.15 eV of Gaussian smearing. A charged sheet over the film draws in 3×10¹² electrons per cm², and the values come from a straight line through the potential's change in the film. The ions relax in its field, at 0 K, with the film free along its normal and in shear but clamped in its plane. Constant forces cancel those that the first relaxation left.", "program": "Our DFT code (PAW, 500 eV)", "known_error": "The permittivity was a median of 4% from measurements at room temperature, on 39 crystals, but four of the five measured above 30 came out 18 to 110% too high. The inverse capacitance failed its check, and in trials on about 40 stacks a thicker film, a tighter relaxation or an electrode's finer k-mesh moved it by up to 0.8 m²/F, but for one that then fell into another structure.", "warnings": ["Some of these results are doubtful; see the notes after them."], "moment_of_the_cell_bohr_magnetons": 36.7, "errors_from_the_lines_bend_and_any_leak_alone": {"permittivity": 0.6, "inverse_capacitance_m2_per_F": 0.5}, "static_permittivity": 13.3, "inverse_interface_capacitance_m2_per_F": 0.5, "added_oxide_thickness_A": 0.2, "notes_on_the_results": {"warnings": ["The gate stack's results may be inaccurate because the permittivity varies by 4.6% near the middle of the film. Use a thicker film of one material."]}}, "with_frozen_ions": {"method": "r²SCAN+rVV10, on 4×4 k-points with 0.15 eV of Gaussian smearing. A charged sheet over the film draws in 3×10¹² electrons per cm², and the values come from a straight line through the potential's change in the film. The ions are frozen.", "program": "Our DFT code (PAW, 500 eV)", "known_error": "The permittivity was 5% too high on average, against 36 measured crystals. This inverse capacitance wasn't compared with measurements. A k-mesh twice as fine moved it by up to 0.3 m²/F on ten electrodes. VASP repeated it within 0.5 on five of the six stacks that had a value in both codes.", "moment_of_the_cell_bohr_magnetons": 36.7, "errors_from_the_lines_bend_and_any_leak_alone": {"permittivity": 0.01, "inverse_capacitance_m2_per_F": 0.1}, "electronic_permittivity": 3.68, "inverse_interface_capacitance_m2_per_F": -0.4, "added_oxide_thickness_A": -0.1}, "bulk_crystal": {"method": "The dielectric response of the film's bulk crystal in r²SCAN+rVV10, along the film's normal, at 0 K and in a fixed cell", "program": "our DFT code", "known_error": "Against measurements, the electronic value was 5% too high on average (41 crystals). The static one was a median of 5% off (43), but up to 60% too high where a mode is soft, and over three times too high in rutile.", "pressure_at_this_lattice_GPa": 0.1, "static_permittivity": 13.4, "electronic_permittivity": 3.68}, "structure": {"about": "As relaxed above. The first 96 atoms are the film's.", "cell_in_the_plane_A": [[7.012, 0.0], [0.0, 7.502]], "symbols": "O O La La O O Si Si O O O O O O La La La La O O O O O O Si Si O O La La O O O O La La O O Si Si O O O O O O La La La La O O O O O O Si Si O O La La O O O O La La O O Si Si O O O O O O La La La La O O O O O O Si Si O O La La O O Ni Ni Ni Ni Ni Ni Ni Ni Ni Ni Ni Ni Ni Ni Ni Ni Ni Ni Ni Ni Ni Ni Ni Ni Ni Ni Ni Ni Ni Ni Ni Ni Ni Ni Ni Ni Ni Ni Ni Ni Ni Ni Ni Ni Ni Ni Ni Ni", "positions_A": "3.19 2.07 40.84; 6.69 1.68 40.84; 3.09 4.42 40.81; 6.59 6.83 40.81; 5.40 4.19 40.87; 1.89 7.06 40.87; 3.00 0.59 40.23; 6.51 3.16 40.23; 0.82 4.18 40.19; 4.32 7.07 40.19; 2.75 0.83 38.59; 6.25 2.92 38.59; 3.13 4.64 38.56; 6.63 6.61 38.56; 0.80 4.69 37.71; 4.30 6.56 37.71; 4.03 2.75 37.44; 0.53 1.00 37.44; 1.76 2.83 36.57; 5.27 0.92 36.57; 2.02 6.48 36.50; 5.53 4.77 36.50; 4.13 3.21 34.98; 0.63 0.54 34.98; 1.83 6.91 34.93; 5.34 4.34 34.93; 6.60 3.47 34.36; 3.10 0.28 34.36; 1.93 2.60 34.12; 5.43 1.15 34.12; 1.60 5.66 33.95; 5.10 5.59 33.95; 0.27 1.86 32.33; 3.78 1.89 32.33; 6.95 4.91 32.18; 3.45 6.35 32.18; 2.28 4.03 31.96; 5.79 7.23 31.96; 0.04 0.59 31.38; 3.54 3.16 31.38; 4.76 4.27 31.33; 1.25 6.98 31.33; 6.85 1.00 29.80; 3.35 2.75 29.80; 0.11 4.70 29.75; 3.61 6.55 29.75; 4.85 4.68 28.85; 1.35 6.57 28.85; 1.05 2.82 28.64; 4.56 0.93 28.64; 5.80 2.80 27.75; 2.30 0.95 27.75; 6.06 6.51 27.70; 2.56 4.74 27.70; 1.15 3.23 26.16; 4.66 0.52 26.16; 5.87 6.91 26.12; 2.37 4.34 26.12; 3.63 3.47 25.55; 0.12 0.28 25.55; 5.97 2.59 25.31; 2.46 1.16 25.31; 5.65 5.64 25.17; 2.14 5.62 25.17; 4.30 1.86 23.52; 0.80 1.89 23.52; 3.99 4.90 23.38; 0.48 6.35 23.38; 6.32 4.03 23.14; 2.82 7.22 23.14; 4.08 0.59 22.56; 0.57 3.16 22.56; 1.79 4.27 22.53; 5.29 6.98 22.53; 3.89 0.99 20.99; 0.38 2.76 20.99; 4.16 4.69 20.95; 0.65 6.56 20.95; 1.89 4.73 20.08; 5.40 6.53 20.08; 5.10 2.82 19.80; 1.60 0.93 19.80; 2.77 2.84 18.98; 6.27 0.91 18.98; 3.21 6.58 18.81; 6.71 4.67 18.81; 5.07 3.36 17.38; 1.57 0.39 17.38; 2.89 6.93 17.22; 6.39 4.32 17.22; 0.45 3.26 16.55; 3.96 0.49 16.55; 2.84 2.96 16.61; 6.34 0.79 16.61; 2.86 5.52 16.41; 6.36 5.73 16.41; 2.02 6.88 6.00; 3.78 5.63 7.21; 2.02 6.88 8.41; 0.27 5.63 9.65; 2.04 6.87 10.85; 0.27 5.64 12.11; 2.05 6.85 13.30; 0.18 5.68 14.59; 5.53 6.88 6.00; 0.27 5.63 7.21; 5.53 6.88 8.41; 3.78 5.62 9.65; 5.51 6.87 10.86; 3.77 5.62 12.11; 5.49 6.88 13.33; 3.69 5.57 14.59; 2.02 1.87 6.00; 3.78 0.62 7.21; 2.02 1.87 8.41; 0.27 0.62 9.63; 2.03 1.87 10.84; 0.28 0.61 11.99; 2.05 1.90 13.29; 0.35 0.63 14.26; 5.53 1.87 6.00; 0.27 0.62 7.21; 5.53 1.87 8.41; 3.78 0.62 9.64; 5.53 1.88 10.84; 3.78 0.62 12.11; 5.55 1.85 13.29; 3.75 0.62 14.53; 2.02 4.38 6.00; 3.78 3.13 7.21; 2.02 4.38 8.41; 0.27 3.13 9.64; 2.01 4.38 10.86; 0.27 3.13 12.11; 1.99 4.37 13.33; 0.25 3.13 14.53; 5.53 4.38 6.00; 0.27 3.13 7.21; 5.53 4.38 8.41; 3.78 3.13 9.63; 5.55 4.38 10.85; 3.79 3.14 11.99; 5.55 4.41 13.30; 3.85 3.12 14.26"}, "run_times": ["structure search with the learned potential PET-MAD and D3 (144 atoms): 271 s on 16 vCPUs (AMD EPYC).", "r²SCAN+rVV10 relaxation of the stack in our DFT code (144 atoms): 1,365 s on 32 vCPUs (AMD EPYC).", "r²SCAN+rVV10 gating of the stack with frozen ions in our DFT code (144 atoms): 2,927 s on 60 vCPUs (Intel Xeon).", "r²SCAN+rVV10 gating of the stack with relaxed ions in our DFT code (144 atoms): 5,364 s on 60 vCPUs (Intel Xeon).", "r²SCAN+rVV10 dielectric response of the bulk crystal in our DFT code (32 atoms): 319 s on 16 vCPUs (AMD EPYC)."]}